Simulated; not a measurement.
{"formula": "FeNbF6", "space_group": "P-1", "property": "infrared spectrum", "method": {"name": "r²SCAN+U (U = 2.5 eV on Fe), from the harmonic vibrations at Γ and the Born charges, with those charges from Berry phases, and with the electronic permittivity in HSE06", "program": "dft", "known_error": "In our tests of r²SCAN on 200 measured infrared and Raman lines of 41 crystals, half of the frequencies were within 1.6% and nine in ten within 7%, soft ones worst, but no intensity was compared with a measurement; none of those tests was on a magnet."}, "notes": ["In our tests HSE06's electronic permittivity was 5% below the measured one in MnO, and 7 to 25% below PBEsol+U's in four oxides.", "By symmetry, the optical modes are 9Ag, seen in Raman spectra alone; and 12Au, seen in infrared spectra alone.", "Only a few kinds of bond are examined in naming a mode's motion, so it may also stretch others.", "The lines are at their harmonic, transverse frequencies. Stability away from Γ wasn't calculated. Intensities are areas, averaged over directions and for a mole of the formula as it's written. A relative one has the largest as 100, and is null where symmetry forbids the line. Only the main shares of the kinetic energy are given.", "The remaining notes are on the crystal's structure and ground state.", "A non-collinear magnetic order, of which none was calculated, may be lower.", "r²SCAN+U can choose the wrong magnetic order, or give one to a crystal that really has none.", "With a U, an order of the d orbitals can distort a crystal far more than it really does."], "caution": "Some of these results are doubtful; see the notes after them.", "structure": {"cell": {"a": 5.168, "b": 5.205, "c": 5.568, "alpha": 63.75, "beta": 65, "gamma": 62}, "sites": [["Fe", "1a", 0, 0, 0], ["Nb", "1h", 0.5, 0.5, 0.5], ["F", "2i", 0.1435, 0.3745, 0.7379], ["F", "2i", 0.2533, 0.8702, 0.2515], ["F", "2i", 0.3665, 0.7384, 0.7497]], "relaxed_in": "r²SCAN+U (U = 2.5 eV on Fe)", "starting_structure": "a calculated one from the Materials Project"}, "values": {"infrared_active_lines": 12, "strongest_line_cm-1": 534, "its_intensity_km_per_mol": 813, "total_intensity_km_per_mol": 2945, "highest_polar_longitudinal_frequency_cm-1": 670, "lines": [{"frequency_cm-1": 93, "symmetry": "Ag", "relative_intensity": null, "raman_active": true, "kinetic_energy": "F 100%"}, {"frequency_cm-1": 101, "symmetry": "Ag", "relative_intensity": null, "raman_active": true, "kinetic_energy": "F 100%"}, {"frequency_cm-1": 123, "symmetry": "Au", "relative_intensity": 8, "raman_active": false, "kinetic_energy": "F 89%"}, {"frequency_cm-1": 139, "symmetry": "Au", "relative_intensity": 9, "raman_active": false, "kinetic_energy": "F 87%"}, {"frequency_cm-1": 165, "symmetry": "Au", "relative_intensity": 4, "raman_active": false, "kinetic_energy": "F 75%, Fe 21%"}, {"frequency_cm-1": 175, "symmetry": "Ag", "relative_intensity": null, "raman_active": true, "kinetic_energy": "F 100%"}, {"frequency_cm-1": 187, "symmetry": "Au", "relative_intensity": 12, "raman_active": false, "kinetic_energy": "F 44%, Fe 37%, Nb 19%"}, {"frequency_cm-1": 193, "symmetry": "Au", "relative_intensity": 7, "raman_active": false, "kinetic_energy": "F 49%, Fe 34%, Nb 17%"}, {"frequency_cm-1": 212, "symmetry": "Au", "relative_intensity": 15, "raman_active": false, "kinetic_energy": "F 75%"}, {"frequency_cm-1": 212, "symmetry": "Ag", "relative_intensity": null, "raman_active": true, "kinetic_energy": "F 100%"}, {"frequency_cm-1": 228, "symmetry": "Ag", "relative_intensity": null, "raman_active": true, "kinetic_energy": "F 100%"}, {"frequency_cm-1": 252, "symmetry": "Ag", "relative_intensity": null, "raman_active": true, "kinetic_energy": "F 100%"}, {"frequency_cm-1": 277, "symmetry": "Au", "relative_intensity": 11, "raman_active": false, "kinetic_energy": "Fe 45%, F 35%, Nb 20%", "motion": "stretches Fe–F"}, {"frequency_cm-1": 278, "symmetry": "Ag", "relative_intensity": null, "raman_active": true, "kinetic_energy": "F 100%", "motion": "stretches Nb–F"}, {"frequency_cm-1": 291, "symmetry": "Au", "relative_intensity": 9, "raman_active": false, "kinetic_energy": "F 43%, Fe 36%, Nb 22%", "motion": "stretches Fe–F"}, {"frequency_cm-1": 346, "symmetry": "Au", "relative_intensity": 7, "raman_active": false, "kinetic_energy": "F 38%, Fe 37%, Nb 25%", "motion": "stretches Fe–F"}, {"frequency_cm-1": 471, "symmetry": "Ag", "relative_intensity": null, "raman_active": true, "kinetic_energy": "F 100%", "motion": "stretches Nb–F and Fe–F"}, {"frequency_cm-1": 490, "symmetry": "Au", "relative_intensity": 94, "raman_active": false, "kinetic_energy": "F 81%, Nb 17%", "motion": "stretches Nb–F"}, {"frequency_cm-1": 504, "symmetry": "Au", "relative_intensity": 86, "raman_active": false, "kinetic_energy": "F 79%, Nb 21%", "motion": "stretches Nb–F"}, {"frequency_cm-1": 534, "symmetry": "Au", "relative_intensity": 100, "raman_active": false, "kinetic_energy": "F 74%, Nb 26%", "motion": "stretches Nb–F"}, {"frequency_cm-1": 627, "symmetry": "Ag", "relative_intensity": null, "raman_active": true, "kinetic_energy": "F 100%", "motion": "stretches Nb–F and Fe–F"}]}, "ground_state": {"method": "r²SCAN+U", "program": "dft", "energy_above_hull_meV_per_atom": 2, "magnetic_order": "ferrimagnetic"}, "notes_on_the_results": {"notes": ["The second strongest line, at 490 cm⁻¹, is 94% as strong as the strongest, so a small error could make them change places.", "The Born charges, as means over directions and each element's atoms, are 2.54 for Fe, 4.59 for Nb and −1.19 for F. A line's dipole needn't follow from the mean Born charges, since their principal values run from −2.36 to −0.57 for F.", "The remaining notes are on the crystal's structure and ground state.", "The crystal's relaxation began in space group R-3 with 8 atoms in the primitive cell, and didn't keep that symmetry.", "The crystal has moments on Nb, which has no U, and in our tests on such compounds the gap in r²SCAN+U was typically a third of HSE06's."]}, "run_times": {"this_property": ["r²SCAN+U finite-difference Γ-point phonons with their ground state (8 atoms, 6×6×6 k-mesh, spin-polarised): 4.7 min on 16 vCPUs (AMD EPYC).", "r²SCAN+U single point with Berry-phase polarisation, 25 runs (8 atoms, 7×7×7 k-mesh, spin-polarised): 15 to 41 s each on 16 vCPUs (AMD EPYC), summing to 11 min.", "HSE06 single point (8 atoms, 80 k-points, spin-polarised): 4.6 min on 16 vCPUs (AMD EPYC).", "HSE06 DFPT permittivity and Born charges with their ground state (8 atoms, 80 k-points, further k-points of its own for the field's response, spin-polarised): 3.9 min on 32 vCPUs (AMD EPYC).", "Together these used 7.5 vCPU-hours."]}}